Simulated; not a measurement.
{"formula": "Tl2CeNp2Se6", "space_group": "C2/m", "property": "Mössbauer parameters", "of": {"nucleus": "237Np"}, "method": {"name": "r²SCAN+rVV10", "program": "dft", "known_error": "In our tests its isomer shifts missed 6 measured ones by 6 mm/s on average, of a range of 92."}, "notes": ["The parameters are for atoms at rest. They are calculated with harder PAW data than usual. Velocities are for the γ ray of 59.54 keV. The coupling is eQVzz, for the ground level's tabulated quadrupole moment Q of +3886 mb (Stone, IAEA, INDC(NDS)-0833, 2021).", "The isomer shift is against NpAl₂, from the density at the nucleus by a straight line that is fitted to the measured shifts of 6 sites. So few sites, of which only one is in a metal, make the known error itself unsure. The one of Np(VI) was missed by 16 mm/s when it was left out of the fit. We haven't compared this nucleus's calculated couplings with measured ones.", "Spin–orbit coupling is left out, which can move the gradients at and beside Tl, Ce and Np. In our tests it moved some heavy elements' by next to nothing, and Bi's in Bi₂Se₃ by over half.", "The gradients are those of the magnetic state, whose order, uneven filling of the orbitals or slight distortion can give a site a gradient or an asymmetry that the structure's symmetry forbids.", "The remaining notes are on the crystal's structure and ground state.", "r²SCAN leaves the 4f electron of trivalent Ce at the Fermi level, which can make an insulator a metal. A partly filled 4f shell has several states in r²SCAN, and a calculation can end in one that is up to 0.1 eV per atom above the lowest.", "A partly filled 5f shell has several states in r²SCAN, and a calculation can end in one that is up to 0.1 eV per atom above the lowest, with another gap and another ranking of the magnetic orders.", "The ground state's moments on neptunium are the spins alone, without the orbital moments that spin–orbit coupling brings. The real moments on neptunium, and their order, may be quite different, or they may vanish.", "r²SCAN puts the filled 5f levels of neptunium too high and the empty ones too low, so the real gap may be much wider than r²SCAN's.", "r²SCAN+rVV10 can choose the wrong magnetic order, or give one to a crystal that really has none."], "structure": {"cell": {"a": 7.325, "b": 12.765, "c": 7.958, "beta": 107.57}, "sites": [["Tl", "4g", 0, 0.1659, 0], ["Ce", "2c", 0, 0, 0.5], ["Np", "4h", 0, 0.3343, 0.5], ["Se", "4i", 0.268, 0, 0.2911], ["Se", "8j", 0.2374, 0.1695, 0.7066]], "relaxed_in": "r²SCAN+rVV10", "starting_structure": "a calculated one from the Alexandria database"}, "values": {"sites": {"Np": {"isomer_shift_mm_per_s": 15, "quadrupole_coupling_mm_per_s": null}}}, "ground_state": {"method": "r²SCAN+rVV10", "program": "dft", "energy_above_hull_meV_per_atom": 43, "magnetic_order": "ferromagnetic"}, "notes_on_the_results": {"notes": ["At Np the calculation gives a quadrupole coupling eQVzz of +23.51 mm/s, from Vzz = +12.0 at 56° to its shortest bond (to Se) and η = 0.03, with Vzz in 10²¹ V/m².", "No quadrupole coupling is given as a value, since the f shell may be partly filled, and this calculation can't be relied on for which of its orbitals are filled.", "No hyperfine field is given, since at Np it usually comes mostly from the 5f electrons' orbital moment, which needs spin–orbit coupling."]}, "run_times": {"this_property": ["r²SCAN+rVV10 single point with electric field gradients, 2 runs (11 atoms, spin-polarised, 800 eV cutoff): 15 min (294 k-points) and 32 min (525 k-points) on 16 vCPUs (Intel Xeon)."]}}